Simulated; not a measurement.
{"formula": "Sr5Zn4In", "space_group": "P4/mmm", "property": "orbital make-up of the electronic states", "method": {"name": "r²SCAN, with Löwdin's projections of the states", "program": "our DFT code", "known_error": "In our tests on 61 crystals, our DFT code and VASP agreed within 0.05 eV on a centre and 1 point on a share nine times in ten, but another choice of orbitals often changes a share by 10 to 60% of itself, and typically moves a centre by 0.1 eV, or by 0.3 for an early metal's d and 0.7 for a metal's p."}, "notes": ["Our DFT code projects the states on free atoms' orbitals, made orthogonal by Löwdin's method, and our own script averages over energy, so counts and shares are approximate.", "A shell's centre is the mean energy of the middle 80% of its filled states, over all its element's atoms, and its marks are the means around their 10% and 90% points. Its count includes its share of the bonds, so a formally empty shell has one too.", "In our tests against measurement (in arXiv:1505.05245 and arXiv:2007.11150), r²SCAN put the d states of Zn and Cd 1.6 to 3.2 eV too high.", "Energies are from the Fermi level, and states are counted down to −17 eV. A shell may have gaps between its marks, so its centre is a mean and needn't be a level. Weight in a distant band can pull a mark far out, and the centre too.", "Densities of states are of both spins, and are converged to about 5%, except beside narrow peaks and in dips. Those at the Fermi level are averaged over about 0.1 eV, so beside a steep edge they take in its tail.", "The rest of the states lies in shells that aren't named, such as most elements' outer s, or in no orbital, as between the atoms. Most metals' empty p shells aren't projected on, so their neighbours' counts and shares take in part of that weight.", "The empty d shell of Sr is projected on for the shares, and not for the counts.", "The d shell of Sr is wide enough to take in part of the neighbours' states, so its weight at the Fermi level can be too high.", "These states are calculated without spin–orbit coupling, which would split In 5p."], "structure": {"cell": {"a": 3.908, "c": 19.739}, "sites": [["Sr", "1a", 0, 0, 0], ["Sr", "2g", 0, 0, 0.1966], ["Sr", "2g", 0, 0, 0.3922], ["Zn", "2h", 0.5, 0.5, 0.0972], ["Zn", "2h", 0.5, 0.5, 0.2948], ["In", "1d", 0.5, 0.5, 0.5]], "relaxed_in": "r²SCAN", "starting_structure": "a calculated one from the Alexandria database"}, "values": {"filled_shells": {"Zn 3d": {"electrons_per_atom": 10.0, "centre_eV": -7.18, "lower_mark_eV": -7.2, "upper_mark_eV": -7.1}, "In 5s": {"electrons_per_atom": 1.7, "centre_eV": -5.11, "lower_mark_eV": -6.3, "upper_mark_eV": -2.6}, "In 5p": {"electrons_per_atom": 2.9, "centre_eV": -1.15, "lower_mark_eV": -3.4, "upper_mark_eV": -0.3}}, "states_at_the_fermi_level_per_eV_per_atom": 0.67, "mean_states_per_eV_per_atom_in_ranges_from_the_fermi_level": {"−1.5 to 0 eV": 0.63, "−0.3 to 0 eV": 0.68, "0 to 0.3 eV": 0.64, "0 to 1.5 eV": 0.55}, "shares_at_the_fermi_level_percent": {"Sr 4d": 54, "In 5p": 11, "In 5s": 1, "the rest": 34}, "states_at_the_fermi_level_per_eV_per_atom_of_its_element": {"Sr 4d": 0.73, "Zn 3d": 0.005, "In 5s": 0.049, "In 5p": 0.73}}, "ground_state": {"method": "r²SCAN", "program": "our DFT code", "energy_above_hull_meV_per_atom": 51, "magnetic_order": "none"}, "notes_on_the_results": {"notes": ["Within 1.5 eV of the Fermi level the density of states, per eV and atom and averaged over about 0.1 eV, is highest (0.95) at −0.55 eV. Within 1.5 eV of the Fermi level it is lowest (0.30) at the lower end of that range."]}, "run_times": {"this_property": ["Our DFT code, r²SCAN single point with density of states, 2 runs (10 atoms, 243 k-points, 1,156-point k-mesh for the density of states): 18 to 22 s each on 16 vCPUs (AMD EPYC).", "Of these, the runs added for the analysis of the shells (methods run: r²SCAN) used 4.8 vCPU-minutes.", "Of these, the runs added for the analysis of the Fermi level (methods run: r²SCAN) used 5.9 vCPU-minutes.", "A calculation may also rest on runs that weren't added for it."]}}